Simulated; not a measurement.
{"material": "amorphous Pr₀.₉Ti₀.₁O₀.₉₄N₀.₄ on 4H-SiC", "family": "amorphous insulators on GaN and silicon carbide", "design": {"channel": "4H-SiC", "host": "Pr", "guest": "Ti", "share": 0.1, "nitrogen": 0.3}, "what": "one periodic stack of amorphous Pr₀.₉Ti₀.₁O₀.₉₄N₀.₄ and 4H-SiC(0001), with two interfaces", "formula": "Pr35Ti4C120H24N19O44Si120", "method": "Quenched from the melt with the learned potential PET-MAD, and partly relaxed in r²SCAN (our DFT code) with the channel's inner planes held. The barriers use this stack's line-up, HSE06 edges for the channel, and dielectric-dependent PBE0 edges for the vibrating glass. The channel is two mirrored halves, whose backs are capped with hydrogen and face each other across a gap.", "check_against_measurements": {"summary": "Barriers for holes were compared with 18 photoemission values from three groups, mostly of simple oxides on GaN. A change of insulator within one group's values was 0.63 eV off, against 1.03 eV for predicting no change, but among the metal oxides alone it was hardly better than predicting no change. Barriers for electrons failed the same check (1.6 eV off, no better than no change), and oxynitrides, the interface's own dipole and the other properties are unchecked.", "properties": {"barrier for holes": {"bar": "missed, with an error in a change of 0.63 eV, where 0.5 was allowed and predicting no change gives 1.03", "least_change_taken_as_resolved": "0.65 eV"}}, "failed": {"barrier for electrons": "an error in a change of 1.63 eV, against a bar of 0.50 and 1.60 for predicting no change"}}, "known_limit": "Against 12 measured cases on GaN and SiC, ten of this method's conduction edges were within about 0.8 eV, as often high as low. MgO's was about 3 eV too low, and that of an oxide of Al and Ti 1.5 eV too high. So a change in the barrier for electrons between insulators was no better than predicting none. Where our DFT code holds a lanthanide's 4f shell in the core, it uses pslibrary's PAW files with an added f projector. That projector was set by agreement with VASP, so a repeat in VASP isn't wholly independent.", "caveats": ["The learned potential treated Pr as La. DFT has Pr with its 4f shell in the core, so the edges leave out any 4f levels.", "By our own rule, a cell is partly crystallised if its cations' strongest Bragg peak is over half a perfect crystal's. Glassy ones have 0.15 to 0.4 of it, and some lie between.", "The hybrid's gaps of these glasses can miss those of real films by about 2 eV either way. Silica's is 9.9 eV against a measured 8.9 (Afanas'ev and Stesmans, 2000), and MgO's barriers on GaN are 2.3 eV for holes and 0.1 for electrons, against a measured 1.2 and 2.8 (Supardan and colleagues, 2019)."], "quench_ps": 13.8, "partly_crystallised": false, "strongest_bragg_peak_of_the_cations": 0.301, "barriers_ev": {"electrons": -0.645, "holes": 0.766}, "r2scan_gap_at_one_k_point_ev": 0.877, "largest_force_left_ev_angstrom": 0.269, "structure_from_learned_potential": {"lattice_angstrom": [[9.228, 5.328, 0.0], [-9.228, 5.328, 0.0], [0.0, 0.0, 48.016]], "sites_fractional": [["Si", 0.0063, 0.5053, 0.5712], ["Si", 0.1683, 0.8347, 0.5701], ["Si", 0.002, 0.9976, 0.5691], ["Si", 0.1609, 0.3293, 0.5709], ["Si", 0.3356, 0.667, 0.5731], ["Si", 0.334, 0.1671, 0.5721], ["Si", 0.5027, 0.5027, 0.5721], ["Si", 0.6709, 0.8355, 0.5728], ["Si", 0.5013, 0.0005, 0.569], ["Si", 0.6634, 0.3324, 0.5723], ["Si", 0.8357, 0.6648, 0.5714], ["Si", 0.8325, 0.1789, 0.5698], ["C", 0.1713, 0.6693, 0.5579], ["C", 0.335, 0.0023, 0.5575], ["C", 0.1679, 0.1662, 0.5575], ["C", 0.3327, 0.4989, 0.5592], ["C", 0.5025, 0.8325, 0.5582], ["C", 0.4995, 0.3346, 0.5586], ["C", 0.6694, 0.6687, 0.5585], ["C", 0.8355, 0.006, 0.5591], ["C", 0.6638, 0.169, 0.5568], ["C", 0.8337, 0.4973, 0.5586], ["C", 0.9995, 0.8307, 0.5568], ["C", 0.0017, 0.3382, 0.5569], ["Si", 0.1677, 0.6669, 0.5186], ["Si", 0.3336, 0.0007, 0.5183], ["Si", 0.1673, 0.1668, 0.5183], ["Si", 0.3332, 0.5001, 0.5191], ["Si", 0.5002, 0.8325, 0.5187], ["Si", 0.4998, 0.3335, 0.5189], ["Si", 0.667, 0.6671, 0.5189], ["Si", 0.8332, 0.0009, 0.5188], ["Si", 0.6661, 0.1675, 0.5179], ["Si", 0.8332, 0.4992, 0.5189], ["Si", 0.9996, 0.8324, 0.518], ["Si", 0.0005, 0.3345, 0.5181], ["C", 0.1667, 0.5, 0.5053], ["C", 0.3333, 0.8333, 0.5053], ["C", 0.1667, 1.0, 0.5053], ["C", 0.3333, 0.3333, 0.5053], ["C", 0.5, 0.6667, 0.5053], ["C", 0.5, 0.1667, 0.5053], ["C", 0.6667, 0.5, 0.5053], ["C", 0.8333, 0.8333, 0.5053], ["C", 0.6667, 1.0, 0.5053], ["C", 0.8333, 0.3333, 0.5053], ["C", 0.0, 0.6667, 0.5053], ["C", 0.0, 0.1667, 0.5053], ["Si", 0.1667, 0.5, 0.4659], ["Si", 0.3333, 0.8333, 0.4659], ["Si", 0.1667, 1.0, 0.4659], ["Si", 0.3333, 0.3333, 0.4659], ["Si", 0.5, 0.6667, 0.4659], ["Si", 0.5, 0.1667, 0.4659], ["Si", 0.6667, 0.5, 0.4659], ["Si", 0.8333, 0.8333, 0.4659], ["Si", 0.6667, 1.0, 0.4659], ["Si", 0.8333, 0.3333, 0.4659], ["Si", 0.0, 0.6667, 0.4659], ["Si", 0.0, 0.1667, 0.4659], ["C", 0.1667, 0.6667, 0.4527], ["C", 0.3333, 0.0, 0.4527], ["C", 0.1667, 0.1667, 0.4527], ["C", 0.3333, 0.5, 0.4527], ["C", 0.5, 0.8333, 0.4527], ["C", 0.5, 0.3333, 0.4527], ["C", 0.6667, 0.6667, 0.4527], ["C", 0.8333, 0.0, 0.4527], ["C", 0.6667, 0.1667, 0.4527], ["C", 0.8333, 0.5, 0.4527], ["C", 0.0, 0.8333, 0.4527], ["C", 0.0, 0.3333, 0.4527], ["Si", 0.1667, 0.6667, 0.4134], ["Si", 0.3333, 0.0, 0.4134], ["Si", 0.1667, 0.1667, 0.4134], ["Si", 0.3333, 0.5, 0.4134], ["Si", 0.5, 0.8333, 0.4134], ["Si", 0.5, 0.3333, 0.4134], ["Si", 0.6667, 0.6667, 0.4134], ["Si", 0.8333, 0.0, 0.4134], ["Si", 0.6667, 0.1667, 0.4134], ["Si", 0.8333, 0.5, 0.4134], ["Si", 0.0, 0.8333, 0.4134], ["Si", 0.0, 0.3333, 0.4134], ["C", 1.0, 0.5, 0.4004], ["C", 0.1667, 0.8333, 0.4004], ["C", 0.0, 0.0, 0.4004], ["C", 0.1667, 0.3333, 0.4004], ["C", 0.3333, 0.6667, 0.4004], ["C", 0.3333, 0.1667, 0.4004], ["C", 0.5, 0.5, 0.4004], ["C", 0.6667, 0.8333, 0.4004], ["C", 0.5, 1.0, 0.4004], ["C", 0.6667, 0.3333, 0.4004], ["C", 0.8333, 0.6667, 0.4004], ["C", 0.8333, 0.1667, 0.4004], ["Si", 1.0, 0.5, 0.361], ["Si", 0.1667, 0.8333, 0.361], ["Si", 0.0, 0.0, 0.361], ["Si", 0.1667, 0.3333, 0.361], ["Si", 0.3333, 0.6667, 0.361], ["Si", 0.3333, 0.1667, 0.361], ["Si", 0.5, 0.5, 0.361], ["Si", 0.6667, 0.8333, 0.361], ["Si", 0.5, 1.0, 0.361], ["Si", 0.6667, 0.3333, 0.361], ["Si", 0.8333, 0.6667, 0.361], ["Si", 0.8333, 0.1667, 0.361], ["C", 0.1667, 0.6667, 0.3478], ["C", 0.3333, 0.0, 0.3478], ["C", 0.1667, 0.1667, 0.3478], ["C", 0.3333, 0.5, 0.3478], ["C", 0.5, 0.8333, 0.3478], ["C", 0.5, 0.3333, 0.3478], ["C", 0.6667, 0.6667, 0.3478], ["C", 0.8333, 0.0, 0.3478], ["C", 0.6667, 0.1667, 0.3478], ["C", 0.8333, 0.5, 0.3478], ["C", 0.0, 0.8333, 0.3478], ["C", 0.0, 0.3333, 0.3478], ["H", 0.1667, 0.6667, 0.3256], ["H", 0.3333, 0.0, 0.3256], ["H", 0.1667, 0.1667, 0.3256], ["H", 0.3333, 0.5, 0.3256], ["H", 0.5, 0.8333, 0.3256], ["H", 0.5, 0.3333, 0.3256], ["H", 0.6667, 0.6667, 0.3256], ["H", 0.8333, 0.0, 0.3256], ["H", 0.6667, 0.1667, 0.3256], ["H", 0.8333, 0.5, 0.3256], ["H", 0.0, 0.8333, 0.3256], ["H", 0.0, 0.3333, 0.3256], ["Si", 0.0002, 0.4995, 0.9959], ["Si", 0.1637, 0.8386, 0.9992], ["Si", 0.0014, 0.0038, 0.0011], ["Si", 0.1744, 0.334, 0.0012], ["Si", 0.3324, 0.6676, 0.9986], ["Si", 0.3312, 0.1645, 0.0071], ["Si", 0.501, 0.5022, 0.9972], ["Si", 0.6676, 0.8343, 0.9991], ["Si", 0.4985, 0.9994, 0.0009], ["Si", 0.6584, 0.3255, 0.9978], ["Si", 0.8346, 0.6665, 0.9974], ["Si", 0.8322, 0.167, 0.0002], ["C", 0.1654, 0.6691, 0.0113], ["C", 0.333, 0.9974, 0.0143], ["C", 0.1652, 0.166, 0.0156], ["C", 0.3367, 0.5041, 0.0128], ["C", 0.5001, 0.8326, 0.0126], ["C", 0.4987, 0.3357, 0.0134], ["C", 0.6674, 0.6676, 0.0115], ["C", 0.8321, 0.9998, 0.0132], ["C", 0.6648, 0.1654, 0.0135], ["C", 0.8308, 0.4961, 0.0111], ["C", 0.9982, 0.8344, 0.0132], ["C", 0.003, 0.334, 0.0119], ["Si", 0.1657, 0.6665, 0.0513], ["Si", 0.3332, 0.999, 0.0534], ["Si", 0.1662, 0.1666, 0.054], ["Si", 0.3344, 0.5015, 0.0521], ["Si", 0.5002, 0.8328, 0.0522], ["Si", 0.5005, 0.3347, 0.0527], ["Si", 0.6668, 0.6668, 0.0514], ["Si", 0.8326, 0.9994, 0.0524], ["Si", 0.6668, 0.167, 0.0524], ["Si", 0.8332, 0.4992, 0.0509], ["Si", 0.9991, 0.8325, 0.0522], ["Si", 0.0005, 0.3343, 0.0517], ["C", 0.1667, 0.5, 0.0654], ["C", 0.3333, 0.8333, 0.0654], ["C", 0.1667, 1.0, 0.0654], ["C", 0.3333, 0.3333, 0.0654], ["C", 0.5, 0.6667, 0.0654], ["C", 0.5, 0.1667, 0.0654], ["C", 0.6667, 0.5, 0.0654], ["C", 0.8333, 0.8333, 0.0654], ["C", 0.6667, 1.0, 0.0654], ["C", 0.8333, 0.3333, 0.0654], ["C", 0.0, 0.6667, 0.0654], ["C", 0.0, 0.1667, 0.0654], ["Si", 0.1667, 0.5, 0.1049], ["Si", 0.3333, 0.8333, 0.1049], ["Si", 0.1667, 1.0, 0.1049], ["Si", 0.3333, 0.3333, 0.1049], ["Si", 0.5, 0.6667, 0.1049], ["Si", 0.5, 0.1667, 0.1049], ["Si", 0.6667, 0.5, 0.1049], ["Si", 0.8333, 0.8333, 0.1049], ["Si", 0.6667, 1.0, 0.1049], ["Si", 0.8333, 0.3333, 0.1049], ["Si", 0.0, 0.6667, 0.1049], ["Si", 0.0, 0.1667, 0.1049], ["C", 0.1667, 0.6667, 0.118], ["C", 0.3333, 0.0, 0.118], ["C", 0.1667, 0.1667, 0.118], ["C", 0.3333, 0.5, 0.118], ["C", 0.5, 0.8333, 0.118], ["C", 0.5, 0.3333, 0.118], ["C", 0.6667, 0.6667, 0.118], ["C", 0.8333, 0.0, 0.118], ["C", 0.6667, 0.1667, 0.118], ["C", 0.8333, 0.5, 0.118], ["C", 0.0, 0.8333, 0.118], ["C", 0.0, 0.3333, 0.118], ["Si", 0.1667, 0.6667, 0.1573], ["Si", 0.3333, 0.0, 0.1573], ["Si", 0.1667, 0.1667, 0.1573], ["Si", 0.3333, 0.5, 0.1573], ["Si", 0.5, 0.8333, 0.1573], ["Si", 0.5, 0.3333, 0.1573], ["Si", 0.6667, 0.6667, 0.1573], ["Si", 0.8333, 0.0, 0.1573], ["Si", 0.6667, 0.1667, 0.1573], ["Si", 0.8333, 0.5, 0.1573], ["Si", 0.0, 0.8333, 0.1573], ["Si", 0.0, 0.3333, 0.1573], ["C", 1.0, 0.5, 0.1703], ["C", 0.1667, 0.8333, 0.1703], ["C", 0.0, 0.0, 0.1703], ["C", 0.1667, 0.3333, 0.1703], ["C", 0.3333, 0.6667, 0.1703], ["C", 0.3333, 0.1667, 0.1703], ["C", 0.5, 0.5, 0.1703], ["C", 0.6667, 0.8333, 0.1703], ["C", 0.5, 1.0, 0.1703], ["C", 0.6667, 0.3333, 0.1703], ["C", 0.8333, 0.6667, 0.1703], ["C", 0.8333, 0.1667, 0.1703], ["Si", 1.0, 0.5, 0.2098], ["Si", 0.1667, 0.8333, 0.2098], ["Si", 0.0, 0.0, 0.2098], ["Si", 0.1667, 0.3333, 0.2098], ["Si", 0.3333, 0.6667, 0.2098], ["Si", 0.3333, 0.1667, 0.2098], ["Si", 0.5, 0.5, 0.2098], ["Si", 0.6667, 0.8333, 0.2098], ["Si", 0.5, 1.0, 0.2098], ["Si", 0.6667, 0.3333, 0.2098], ["Si", 0.8333, 0.6667, 0.2098], ["Si", 0.8333, 0.1667, 0.2098], ["C", 0.1667, 0.6667, 0.2229], ["C", 0.3333, 0.0, 0.2229], ["C", 0.1667, 0.1667, 0.2229], ["C", 0.3333, 0.5, 0.2229], ["C", 0.5, 0.8333, 0.2229], ["C", 0.5, 0.3333, 0.2229], ["C", 0.6667, 0.6667, 0.2229], ["C", 0.8333, 0.0, 0.2229], ["C", 0.6667, 0.1667, 0.2229], ["C", 0.8333, 0.5, 0.2229], ["C", 0.0, 0.8333, 0.2229], ["C", 0.0, 0.3333, 0.2229], ["H", 0.1667, 0.6667, 0.2452], ["H", 0.3333, 0.0, 0.2452], ["H", 0.1667, 0.1667, 0.2452], ["H", 0.3333, 0.5, 0.2452], ["H", 0.5, 0.8333, 0.2452], ["H", 0.5, 0.3333, 0.2452], ["H", 0.6667, 0.6667, 0.2452], ["H", 0.8333, 0.0, 0.2452], ["H", 0.6667, 0.1667, 0.2452], ["H", 0.8333, 0.5, 0.2452], ["H", 0.0, 0.8333, 0.2452], ["H", 0.0, 0.3333, 0.2452], ["Pr", 0.0381, 0.9332, 0.7493], ["O", 0.0615, 0.513, 0.6741], ["N", 0.6729, 0.45, 0.735], ["Pr", 0.0402, 0.3066, 0.9379], ["Pr", 0.1881, 0.707, 0.6408], ["Pr", 0.4963, 0.1318, 0.6415], ["Pr", 0.1285, 0.6834, 0.7884], ["O", 0.0065, 0.9859, 0.6036], ["O", 0.9975, 0.5439, 0.898], ["O", 0.4222, 0.3874, 0.7831], ["O", 0.0008, 0.1052, 0.9056], ["N", 0.9271, 0.0561, 0.7221], ["O", 0.338, 0.7623, 0.8937], ["O", 0.3712, 0.8865, 0.7964], ["N", 0.326, 0.1597, 0.6087], ["O", 0.1729, 0.8706, 0.9659], ["Pr", 0.8884, 0.0793, 0.63], ["Pr", 0.1626, 0.0784, 0.8774], ["Ti", 0.6905, 0.2885, 0.7453], ["O", 0.3381, 0.6727, 0.9642], ["O", 0.61, 0.9246, 0.851], ["Pr", 0.7894, 0.4756, 0.9358], ["N", 0.4982, 0.4931, 0.9618], ["Pr", 0.9189, 0.561, 0.7101], ["O", 0.0841, 0.8625, 0.9003], ["Pr", 0.6779, 0.537, 0.7846], ["Pr", 0.3134, 0.3565, 0.6353], ["O", 0.223, 0.9481, 0.6585], ["Pr", 0.003, 0.2488, 0.7592], ["O", 0.022, 0.5186, 0.6055], ["Pr", 0.0225, 0.9529, 0.6843], ["O", 0.8721, 0.627, 0.6661], ["O", 0.6738, 0.2234, 0.8612], ["O", 0.8067, 0.1967, 0.6654], ["Pr", 0.3814, 0.1439, 0.7927], ["O", 0.2679, 0.3899, 0.7206], ["Pr", 0.4254, 0.2893, 0.7117], ["O", 0.7102, 0.569, 0.8945], ["O", 0.8291, 0.1179, 0.7939], ["Pr", 0.8321, 0.0811, 0.8717], ["O", 0.483, 0.3205, 0.6653], ["O", 0.9256, 0.7484, 0.7862], ["Pr", 0.8163, 0.3266, 0.8234], ["N", 0.1137, 0.0954, 0.7853], ["Pr", 0.3962, 0.5747, 0.7528], ["Pr", 0.5368, 0.39, 0.8643], ["Pr", 0.7043, 0.6623, 0.639], ["N", 0.3454, 0.6771, 0.6093], ["O", 0.4843, 0.8132, 0.732], ["Pr", 0.8737, 0.9243, 0.8079], ["N", 0.8435, 0.6777, 0.9623], ["N", 0.6174, 0.2954, 0.9634], ["O", 0.5088, 0.0013, 0.6036], ["O", 0.8387, 0.6558, 0.6052], ["Pr", 0.4693, 0.6302, 0.9307], ["O", 0.0175, 0.0318, 0.9679], ["N", 0.1031, 0.1618, 0.6605], ["O", 0.2007, 0.3217, 0.9682], ["O", 0.8282, 0.2112, 0.6029], ["Pr", 0.9195, 0.6708, 0.8659], ["O", 0.3371, 0.1904, 0.8376], ["Pr", 0.2198, 0.3309, 0.8147], ["N", 0.2011, 0.5041, 0.7836], ["Pr", 0.6912, 0.986, 0.696], ["Pr", 0.1723, 0.7163, 0.9336], ["O", 0.6523, 0.3236, 0.6067], ["O", 0.9316, 0.9228, 0.8543], ["Ti", 0.1659, 0.9937, 0.6233], ["Pr", 0.049, 0.3053, 0.6927], ["Ti", 0.5095, 0.8433, 0.6222], ["O", 0.7913, 0.8831, 0.6669], ["N", 0.6768, 0.8421, 0.609], ["Pr", 0.4642, 0.73, 0.8253], ["Pr", 0.395, 0.2501, 0.9479], ["O", 0.1171, 0.7476, 0.7369], ["Ti", 0.6576, 0.0157, 0.9492], ["O", 0.5085, 0.5044, 0.6063], ["N", 0.8827, 0.3402, 0.7318], ["O", 0.7271, 0.4989, 0.8331], ["Pr", 0.5931, 0.9767, 0.7706], ["O", 0.3987, 0.1791, 0.8986], ["O", 0.0225, 0.2838, 0.8493], ["N", 0.6153, 0.7567, 0.79], ["Pr", 0.1732, 0.5251, 0.872], ["O", 0.1371, 0.3079, 0.6045], ["N", 0.5374, 0.1112, 0.7293], ["Pr", 0.4804, 0.0074, 0.8809], ["O", 0.6665, 0.8486, 0.9635], ["O", 0.2557, 0.4549, 0.9106], ["Pr", 0.3366, 0.8978, 0.7104], ["N", 0.6472, 0.2692, 0.7853], ["O", 0.6624, 0.0224, 0.9108], ["Pr", 0.92, 0.8737, 0.9346], ["O", 0.2343, 0.0483, 0.7186], ["N", 0.8183, 0.155, 0.9646], ["O", 0.3856, 0.5039, 0.8479], ["O", 0.492, 0.9895, 0.9665], ["N", 0.0072, 0.4976, 0.9604], ["Pr", 0.8502, 0.4101, 0.6373], ["N", 0.4748, 0.8893, 0.6591], ["O", 0.0436, 0.5905, 0.8343], ["N", 0.1685, 0.8473, 0.6053]]}, "structure_after_r2scan": {"lattice_angstrom": [[9.228, 5.328, 0.0], [-9.228, 5.328, 0.0], [0.0, 0.0, 48.016]], "sites_fractional": [["Si", 0.0067, 0.505, 0.5713], ["Si", 0.1679, 0.8338, 0.5692], ["Si", 0.0001, 0.997, 0.5692], ["Si", 0.1581, 0.3271, 0.5707], ["Si", 0.3356, 0.6671, 0.5729], ["Si", 0.3323, 0.166, 0.5717], ["Si", 0.5022, 0.5033, 0.5722], ["Si", 0.671, 0.8386, 0.5726], ["Si", 0.5, 0.0003, 0.5687], ["Si", 0.6609, 0.3303, 0.5722], ["Si", 0.8351, 0.664, 0.5716], ["Si", 0.8314, 0.1795, 0.5696], ["C", 0.1709, 0.6685, 0.5576], ["C", 0.3343, 0.0021, 0.5571], ["C", 0.1664, 0.1649, 0.5575], ["C", 0.3315, 0.4978, 0.5595], ["C", 0.5017, 0.833, 0.558], ["C", 0.4985, 0.3349, 0.5587], ["C", 0.6692, 0.6695, 0.5589], ["C", 0.8356, 0.0068, 0.5589], ["C", 0.6624, 0.1681, 0.5566], ["C", 0.8329, 0.4965, 0.559], ["C", 0.9983, 0.8303, 0.5569], ["C", 0.001, 0.3382, 0.5567], ["Si", 0.1677, 0.6666, 0.5184], ["Si", 0.3335, 0.0008, 0.5181], ["Si", 0.167, 0.1664, 0.5183], ["Si", 0.3329, 0.4997, 0.5192], ["Si", 0.5001, 0.8325, 0.5186], ["Si", 0.4995, 0.3334, 0.5189], ["Si", 0.667, 0.6673, 0.519], ["Si", 0.8335, 0.0012, 0.5187], ["Si", 0.6658, 0.1673, 0.5179], ["Si", 0.833, 0.4989, 0.519], ["Si", 0.9992, 0.8322, 0.518], ["Si", 0.0004, 0.3347, 0.518], ["C", 0.1667, 0.5, 0.5053], ["C", 0.3333, 0.8333, 0.5053], ["C", 0.1667, 1.0, 0.5053], ["C", 0.3333, 0.3333, 0.5053], ["C", 0.5, 0.6667, 0.5053], ["C", 0.5, 0.1667, 0.5053], ["C", 0.6667, 0.5, 0.5053], ["C", 0.8333, 0.8333, 0.5053], ["C", 0.6667, 1.0, 0.5053], ["C", 0.8333, 0.3333, 0.5053], ["C", 0.0, 0.6667, 0.5053], ["C", 0.0, 0.1667, 0.5053], ["Si", 0.1667, 0.5, 0.4659], ["Si", 0.3333, 0.8333, 0.4659], ["Si", 0.1667, 1.0, 0.4659], ["Si", 0.3333, 0.3333, 0.4659], ["Si", 0.5, 0.6667, 0.4659], ["Si", 0.5, 0.1667, 0.4659], ["Si", 0.6667, 0.5, 0.4659], ["Si", 0.8333, 0.8333, 0.4659], ["Si", 0.6667, 1.0, 0.4659], ["Si", 0.8333, 0.3333, 0.4659], ["Si", 0.0, 0.6667, 0.4659], ["Si", 0.0, 0.1667, 0.4659], ["C", 0.1667, 0.6667, 0.4527], ["C", 0.3333, 0.0, 0.4527], ["C", 0.1667, 0.1667, 0.4527], ["C", 0.3333, 0.5, 0.4527], ["C", 0.5, 0.8333, 0.4527], ["C", 0.5, 0.3333, 0.4527], ["C", 0.6667, 0.6667, 0.4527], ["C", 0.8333, 0.0, 0.4527], ["C", 0.6667, 0.1667, 0.4527], ["C", 0.8333, 0.5, 0.4527], ["C", 0.0, 0.8333, 0.4527], ["C", 0.0, 0.3333, 0.4527], ["Si", 0.1667, 0.6667, 0.4134], ["Si", 0.3333, 0.0, 0.4134], ["Si", 0.1667, 0.1667, 0.4134], ["Si", 0.3333, 0.5, 0.4134], ["Si", 0.5, 0.8333, 0.4134], ["Si", 0.5, 0.3333, 0.4134], ["Si", 0.6667, 0.6667, 0.4134], ["Si", 0.8333, 0.0, 0.4134], ["Si", 0.6667, 0.1667, 0.4134], ["Si", 0.8333, 0.5, 0.4134], ["Si", 0.0, 0.8333, 0.4134], ["Si", 0.0, 0.3333, 0.4134], ["C", 1.0, 0.5, 0.4004], ["C", 0.1667, 0.8333, 0.4004], ["C", 0.0, 0.0, 0.4004], ["C", 0.1667, 0.3333, 0.4004], ["C", 0.3333, 0.6667, 0.4004], ["C", 0.3333, 0.1667, 0.4004], ["C", 0.5, 0.5, 0.4004], ["C", 0.6667, 0.8333, 0.4004], ["C", 0.5, 1.0, 0.4004], ["C", 0.6667, 0.3333, 0.4004], ["C", 0.8333, 0.6667, 0.4004], ["C", 0.8333, 0.1667, 0.4004], ["Si", 1.0, 0.5, 0.361], ["Si", 0.1667, 0.8333, 0.361], ["Si", 0.0, 0.0, 0.361], ["Si", 0.1667, 0.3333, 0.361], ["Si", 0.3333, 0.6667, 0.361], ["Si", 0.3333, 0.1667, 0.361], ["Si", 0.5, 0.5, 0.361], ["Si", 0.6667, 0.8333, 0.361], ["Si", 0.5, 1.0, 0.361], ["Si", 0.6667, 0.3333, 0.361], ["Si", 0.8333, 0.6667, 0.361], ["Si", 0.8333, 0.1667, 0.361], ["C", 0.1667, 0.6667, 0.3478], ["C", 0.3333, 0.0, 0.3478], ["C", 0.1667, 0.1667, 0.3478], ["C", 0.3333, 0.5, 0.3478], ["C", 0.5, 0.8333, 0.3478], ["C", 0.5, 0.3333, 0.3478], ["C", 0.6667, 0.6667, 0.3478], ["C", 0.8333, 0.0, 0.3478], ["C", 0.6667, 0.1667, 0.3478], ["C", 0.8333, 0.5, 0.3478], ["C", 0.0, 0.8333, 0.3478], ["C", 0.0, 0.3333, 0.3478], ["H", 0.1667, 0.6667, 0.3256], ["H", 0.3333, 0.0, 0.3256], ["H", 0.1667, 0.1667, 0.3256], ["H", 0.3333, 0.5, 0.3256], ["H", 0.5, 0.8333, 0.3256], ["H", 0.5, 0.3333, 0.3256], ["H", 0.6667, 0.6667, 0.3256], ["H", 0.8333, 0.0, 0.3256], ["H", 0.6667, 0.1667, 0.3256], ["H", 0.8333, 0.5, 0.3256], ["H", 0.0, 0.8333, 0.3256], ["H", 0.0, 0.3333, 0.3256], ["Si", 0.9975, 0.4984, 0.9955], ["Si", 0.1655, 0.8353, 0.9988], ["Si", 0.0035, 0.0004, 0.0005], ["Si", 0.1749, 0.334, 0.0005], ["Si", 0.3314, 0.6674, 0.9988], ["Si", 0.3315, 0.1644, 0.0115], ["Si", 0.4998, 0.4984, 0.997], ["Si", 0.6653, 0.831, 0.9995], ["Si", 0.4998, 0.9985, 0.0013], ["Si", 0.6599, 0.3224, 0.9977], ["Si", 0.8349, 0.6677, 0.9974], ["Si", 0.8326, 0.163, 0.9995], ["C", 0.1642, 0.6664, 0.0115], ["C", 0.3335, 0.9976, 0.014], ["C", 0.1655, 0.1657, 0.0153], ["C", 0.3366, 0.503, 0.0125], ["C", 0.4996, 0.8318, 0.0129], ["C", 0.4991, 0.3329, 0.0132], ["C", 0.6659, 0.6649, 0.0115], ["C", 0.8333, 0.9968, 0.0126], ["C", 0.667, 0.164, 0.0134], ["C", 0.8296, 0.4957, 0.0108], ["C", 0.0006, 0.833, 0.0129], ["C", 0.0025, 0.3325, 0.0112], ["Si", 0.1649, 0.6657, 0.0513], ["Si", 0.3332, 0.9981, 0.0539], ["Si", 0.1651, 0.1665, 0.0543], ["Si", 0.3343, 0.5016, 0.0518], ["Si", 0.5004, 0.8326, 0.0522], ["Si", 0.5013, 0.3349, 0.0532], ["Si", 0.6661, 0.6664, 0.0514], ["Si", 0.8326, 0.9985, 0.0521], ["Si", 0.6678, 0.1667, 0.0523], ["Si", 0.8331, 0.499, 0.0508], ["Si", 0.999, 0.8319, 0.0519], ["Si", 0.0004, 0.3341, 0.0513], ["C", 0.1667, 0.5, 0.0654], ["C", 0.3333, 0.8333, 0.0654], ["C", 0.1667, 1.0, 0.0654], ["C", 0.3333, 0.3333, 0.0654], ["C", 0.5, 0.6667, 0.0654], ["C", 0.5, 0.1667, 0.0654], ["C", 0.6667, 0.5, 0.0654], ["C", 0.8333, 0.8333, 0.0654], ["C", 0.6667, 1.0, 0.0654], ["C", 0.8333, 0.3333, 0.0654], ["C", 0.0, 0.6667, 0.0654], ["C", 0.0, 0.1667, 0.0654], ["Si", 0.1667, 0.5, 0.1049], ["Si", 0.3333, 0.8333, 0.1049], ["Si", 0.1667, 1.0, 0.1049], ["Si", 0.3333, 0.3333, 0.1049], ["Si", 0.5, 0.6667, 0.1049], ["Si", 0.5, 0.1667, 0.1049], ["Si", 0.6667, 0.5, 0.1049], ["Si", 0.8333, 0.8333, 0.1049], ["Si", 0.6667, 1.0, 0.1049], ["Si", 0.8333, 0.3333, 0.1049], ["Si", 0.0, 0.6667, 0.1049], ["Si", 0.0, 0.1667, 0.1049], ["C", 0.1667, 0.6667, 0.118], ["C", 0.3333, 0.0, 0.118], ["C", 0.1667, 0.1667, 0.118], ["C", 0.3333, 0.5, 0.118], ["C", 0.5, 0.8333, 0.118], ["C", 0.5, 0.3333, 0.118], ["C", 0.6667, 0.6667, 0.118], ["C", 0.8333, 0.0, 0.118], ["C", 0.6667, 0.1667, 0.118], ["C", 0.8333, 0.5, 0.118], ["C", 0.0, 0.8333, 0.118], ["C", 0.0, 0.3333, 0.118], ["Si", 0.1667, 0.6667, 0.1573], ["Si", 0.3333, 0.0, 0.1573], ["Si", 0.1667, 0.1667, 0.1573], ["Si", 0.3333, 0.5, 0.1573], ["Si", 0.5, 0.8333, 0.1573], ["Si", 0.5, 0.3333, 0.1573], ["Si", 0.6667, 0.6667, 0.1573], ["Si", 0.8333, 0.0, 0.1573], ["Si", 0.6667, 0.1667, 0.1573], ["Si", 0.8333, 0.5, 0.1573], ["Si", 0.0, 0.8333, 0.1573], ["Si", 0.0, 0.3333, 0.1573], ["C", 1.0, 0.5, 0.1703], ["C", 0.1667, 0.8333, 0.1703], ["C", 0.0, 0.0, 0.1703], ["C", 0.1667, 0.3333, 0.1703], ["C", 0.3333, 0.6667, 0.1703], ["C", 0.3333, 0.1667, 0.1703], ["C", 0.5, 0.5, 0.1703], ["C", 0.6667, 0.8333, 0.1703], ["C", 0.5, 1.0, 0.1703], ["C", 0.6667, 0.3333, 0.1703], ["C", 0.8333, 0.6667, 0.1703], ["C", 0.8333, 0.1667, 0.1703], ["Si", 1.0, 0.5, 0.2098], ["Si", 0.1667, 0.8333, 0.2098], ["Si", 0.0, 0.0, 0.2098], ["Si", 0.1667, 0.3333, 0.2098], ["Si", 0.3333, 0.6667, 0.2098], ["Si", 0.3333, 0.1667, 0.2098], ["Si", 0.5, 0.5, 0.2098], ["Si", 0.6667, 0.8333, 0.2098], ["Si", 0.5, 1.0, 0.2098], ["Si", 0.6667, 0.3333, 0.2098], ["Si", 0.8333, 0.6667, 0.2098], ["Si", 0.8333, 0.1667, 0.2098], ["C", 0.1667, 0.6667, 0.2229], ["C", 0.3333, 0.0, 0.2229], ["C", 0.1667, 0.1667, 0.2229], ["C", 0.3333, 0.5, 0.2229], ["C", 0.5, 0.8333, 0.2229], ["C", 0.5, 0.3333, 0.2229], ["C", 0.6667, 0.6667, 0.2229], ["C", 0.8333, 0.0, 0.2229], ["C", 0.6667, 0.1667, 0.2229], ["C", 0.8333, 0.5, 0.2229], ["C", 0.0, 0.8333, 0.2229], ["C", 0.0, 0.3333, 0.2229], ["H", 0.1667, 0.6667, 0.2452], ["H", 0.3333, 0.0, 0.2452], ["H", 0.1667, 0.1667, 0.2452], ["H", 0.3333, 0.5, 0.2452], ["H", 0.5, 0.8333, 0.2452], ["H", 0.5, 0.3333, 0.2452], ["H", 0.6667, 0.6667, 0.2452], ["H", 0.8333, 0.0, 0.2452], ["H", 0.6667, 0.1667, 0.2452], ["H", 0.8333, 0.5, 0.2452], ["H", 0.0, 0.8333, 0.2452], ["H", 0.0, 0.3333, 0.2452], ["Pr", 0.023, 0.928, 0.7505], ["O", 0.0548, 0.5287, 0.6751], ["N", 0.645, 0.432, 0.7351], ["Pr", 0.037, 0.3106, 0.9385], ["Pr", 0.1914, 0.7063, 0.6402], ["Pr", 0.491, 0.1328, 0.641], ["Pr", 0.1031, 0.6752, 0.7875], ["O", 0.0026, 0.9833, 0.604], ["O", 0.957, 0.5325, 0.8976], ["O", 0.3956, 0.3737, 0.7864], ["O", 0.0096, 0.1224, 0.9041], ["N", 0.915, 0.0519, 0.7234], ["O", 0.2905, 0.7747, 0.8768], ["O", 0.3407, 0.8727, 0.7986], ["N", 0.3195, 0.1544, 0.6086], ["O", 0.1865, 0.8649, 0.9655], ["Pr", 0.8946, 0.0929, 0.6297], ["Pr", 0.1446, 0.0496, 0.8796], ["Ti", 0.6677, 0.2729, 0.7449], ["O", 0.3355, 0.6745, 0.9645], ["O", 0.6056, 0.9096, 0.8521], ["Pr", 0.7716, 0.4824, 0.9362], ["N", 0.4953, 0.4763, 0.9615], ["Pr", 0.8896, 0.5519, 0.71], ["O", 0.039, 0.8369, 0.9033], ["Pr", 0.6503, 0.5185, 0.7856], ["Pr", 0.3117, 0.3486, 0.634], ["O", 0.2007, 0.9367, 0.6583], ["Pr", 0.9697, 0.2307, 0.7603], ["O", 0.028, 0.5222, 0.6056], ["Pr", 0.0225, 0.9805, 0.685], ["O", 0.8219, 0.588, 0.6661], ["O", 0.6836, 0.2006, 0.862], ["O", 0.7929, 0.2045, 0.6637], ["Pr", 0.3552, 0.1352, 0.7961], ["O", 0.2603, 0.3914, 0.7215], ["Pr", 0.4039, 0.2834, 0.7118], ["O", 0.6705, 0.5682, 0.8966], ["O", 0.8002, 0.0965, 0.7937], ["Pr", 0.8256, 0.0783, 0.8713], ["O", 0.4607, 0.3057, 0.6661], ["O", 0.8903, 0.7338, 0.7851], ["Pr", 0.7983, 0.322, 0.8237], ["N", 0.096, 0.084, 0.7877], ["Pr", 0.3647, 0.5583, 0.7575], ["Pr", 0.4961, 0.3934, 0.8655], ["Pr", 0.7012, 0.6739, 0.6377], ["N", 0.3503, 0.6806, 0.6092], ["O", 0.4189, 0.7805, 0.7384], ["Pr", 0.8395, 0.9042, 0.8085], ["N", 0.843, 0.685, 0.9623], ["N", 0.6165, 0.2858, 0.9633], ["O", 0.5035, 0.0001, 0.6033], ["O", 0.8396, 0.6539, 0.6057], ["Pr", 0.4624, 0.6209, 0.9331], ["O", 0.0297, 0.0275, 0.9673], ["N", 0.1002, 0.1903, 0.6632], ["O", 0.2007, 0.3199, 0.9675], ["O", 0.8246, 0.2138, 0.6026], ["Pr", 0.8815, 0.6584, 0.8671], ["O", 0.3144, 0.1789, 0.841], ["Pr", 0.1872, 0.3149, 0.8168], ["N", 0.158, 0.4801, 0.7856], ["Pr", 0.6961, 0.0181, 0.6952], ["Pr", 0.1529, 0.6966, 0.9324], ["O", 0.6435, 0.3188, 0.6067], ["O", 0.9167, 0.9141, 0.8541], ["Ti", 0.1589, 0.9824, 0.6225], ["Pr", 0.0518, 0.3303, 0.6945], ["Ti", 0.5098, 0.8489, 0.6226], ["O", 0.793, 0.8962, 0.6656], ["N", 0.68, 0.855, 0.6088], ["Pr", 0.4321, 0.725, 0.829], ["Pr", 0.3873, 0.2237, 0.9501], ["O", 0.0849, 0.7378, 0.7374], ["Ti", 0.6516, 0.009, 0.9493], ["O", 0.5097, 0.5091, 0.6066], ["N", 0.8622, 0.3303, 0.7307], ["O", 0.6863, 0.4791, 0.8348], ["Pr", 0.5583, 0.9578, 0.7719], ["O", 0.3897, 0.1812, 0.9012], ["O", 0.9932, 0.2833, 0.8466], ["N", 0.579, 0.7362, 0.7923], ["Pr", 0.1317, 0.5239, 0.8695], ["O", 0.129, 0.2997, 0.6041], ["N", 0.5334, 0.0902, 0.7274], ["Pr", 0.4812, 0.0071, 0.8811], ["O", 0.6574, 0.8387, 0.9635], ["O", 0.2271, 0.5154, 0.9135], ["Pr", 0.3163, 0.8826, 0.7105], ["N", 0.6232, 0.2517, 0.7846], ["O", 0.6489, 0.9922, 0.911], ["Pr", 0.8907, 0.876, 0.9354], ["O", 0.2225, 0.041, 0.7198], ["N", 0.8182, 0.1437, 0.9637], ["O", 0.349, 0.4921, 0.8501], ["O", 0.4907, 0.9877, 0.9669], ["N", 0.9946, 0.4936, 0.9598], ["Pr", 0.8437, 0.4199, 0.6356], ["N", 0.4629, 0.8872, 0.6595], ["O", 0.9997, 0.5789, 0.8329], ["N", 0.1695, 0.8442, 0.6046]]}, "definitions": "The barrier for holes is the channel's valence edge less the insulator's, and that for electrons is the insulator's conduction edge less the channel's. By our own rule, the glass's valence edge passes over one filled level for every 20 anions, which in oxides usually puts it 0.2 to 0.7 eV under the highest, and with nitrogen can put it further. Its conduction edge passes over up to as many empty levels that are spread over fewer than ten atoms.", "run_times": ["r²SCAN and HSE06 on the channel's crystal in our DFT code (8 atoms): 8 s on 16 vCPUs (Intel Xeon).", "melt, quench and vibrations of the glass with PET-MAD, 6 runs (94 atoms): 745 to 2,291 s each on 4 vCPUs (AMD EPYC, Intel Xeon).", "r²SCAN relaxation of the glass in our DFT code, 6 runs (94 atoms): 591 to 1,099 s each on 16 vCPUs (Intel Xeon).", "levels of the glass in our DFT code, once with HSE06 and twice with dielectric-dependent PBE0, 6 runs (94 atoms): 451 to 552 s each on 16 vCPUs (Intel Xeon).", "melt and quench of the insulator on the channel with PET-MAD, 10 runs (270 atoms): 620 to 3,597 s each on 16 vCPUs (AMD EPYC, Intel Xeon).", "r²SCAN relaxation of the stack in our DFT code, 10 runs (366 atoms): 353 to 1,117 s each on 16 vCPUs (AMD EPYC, Intel Xeon)."]}